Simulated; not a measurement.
{"reaction": "Al(nPr)Cl2 → AlHCl2 + propene", "what": "β-Hydride elimination from nPr in dichloro(propyl)aluminium, in the gas", "ligands": {"nPr": "propyl"}, "about": "Each species is calculated as one uncharged molecule in vacuum, in its lowest form found, whatever its form in a real solid, liquid or vapour. Molecules are chosen to fill series, and some have never been made.", "series": ["β-Hydride elimination from nPr in M(nPr)Cl2, in the gas", "β-Hydride elimination from X in AlCl2X, in the gas", "β-Hydride elimination from nPr in Al(nPr)Z2, in the gas"], "method": {"program": "The DFT code, in Gaussian basis sets, with all electrons and scalar relativity (X2C).", "structures": "Shapes, conformers and spins were searched with the learned potential OrbMol-v2. The lowest few of each spin were then relaxed in PBE0-D3(BJ), which also gave the harmonic vibrations. That used x2c-TZVPPall on C and H, and the energies' basis on other atoms.", "energies": "Single points on those structures, each with a search for lower electronic states, in x2c-TZVPPall (quadruple zeta from K on) with added diffuse functions, and with no counterpoise correction. Open shells are unrestricted, and so is a singlet where that lowers it. Each species has the spin that is lowest in ωB97M-V, which is the main method. ωB97M(2) is a double hybrid.", "CCSD(T)": "On restricted Hartree–Fock orbitals, in x2c-TZVPPall, plus MP2's change on going to x2c-QZVPPall with added diffuse functions. Hf to Hg instead have cc-pwCVTZ-PP and cc-pwCVQZ-PP, with core potentials. The valence is correlated, with any shells just under it, and the rest is frozen. It isn't extrapolated to a complete basis.", "thermal_terms": "An ideal gas at 1 bar, of rigid rotors with PBE0-D3(BJ)'s unscaled harmonic vibrations. The entropy of modes under about 100 cm⁻¹ is damped by Grimme's formula. Only one conformer counts, so entropies and free energies of floppy molecules are rough. All the methods share these terms, and the spin–orbit shift.", "charges_and_bond_orders": "Intrinsic charges and spin populations come from the DFT code's own form of intrinsic atomic orbitals, and bond orders are Wiberg–Mayer indices in similar orbitals.", "spin_orbit_coupling": "Only degenerate radicals' first-order lowering is counted, from their PBE0 orbitals, or for a free atom from the DFT code's built-in PBE atom."}, "check_against_measurements": "This kind of step is unchecked, as the check had no such case. On 16 measured enthalpies of reductive elimination (of H2, CH4, SiH4 or a halogen, mostly from groups 13 and 14), ωB97M-V is off by a mean of 11 kJ/mol (3.7%), and passes the marks that were set beforehand.", "check_of_the_search": "Of 139 random reactions that were searched again, with 2.5 times the effort and other random starts, 0 of 263 species and 2 of 32 saddles came out over 4 kJ/mol lower. The largest fall in a barrier was 41 kJ/mol (13%). The reaction enthalpies moved by a mean of 0.1 kJ/mol (0.04%). That leaves out 1 whose repeat hadn't ended.", "products_less_reactants": {"enthalpy_at_298_K_kJ_per_mol": {"ωB97M-V": 121.9, "PBE0-D3(BJ)": 133.7, "r²SCAN-D4": 125.0, "ωB97M(2)": 121.5, "CCSD(T)": 116.1}, "agreement": "The 5 values agree on its sign. They span 18 kJ/mol, or 14% of ωB97M-V's.", "its_parts_kJ_per_mol": {"ωB97M-V electronic energy": 138.9, "spin–orbit shift": 0.0, "PBE0-D3(BJ) zero-point energy": -18.2, "heating to 298 K": 1.2}, "PBE0-D3(BJ)_entropy_at_298_K_J_per_mol_K": 155, "ωB97M-V_Gibbs_energy_at_1_bar_kJ_per_mol": {"298 K": 76, "500 K": 42, "700 K": 8}, "D3(BJ)_dispersion's_part_of_PBE0's_value_kJ_per_mol": 11.6}, "barrier": {"path": "One step, in the reactant's spin, in which a hydrogen moves from the ligand's β carbon to the centre, through a four-membered ring. No other mechanism was searched, and one may be faster.", "search": "It's the lowest found in 16 tries with the learned potential OrbMol-v2, refined in PBE0-D3(BJ). Only the potential's own saddle, which lies close by, was followed downhill to both sides.", "check_against_measurements": "A check on 9 measured activation energies (of β-hydride elimination from alkyls of B, Al and Ga, and of the decay of SiH4, Si2H6 and GeH4) missed its marks, as only 5 gave a saddle in PBE0. With ωB97M-V added for such saddles, 9 of the same cases give one, and ωB97M-V is off by a mean of 10 kJ/mol (6.3%), and most on Si2H6, whose saddle lies under its products. Its changes between like molecules are 83% off, and too few are clear for a verdict.", "from_the_separate_reactants_to_the_saddle_without_tunnelling": {"enthalpy_at_298_K_kJ_per_mol": {"ωB97M-V": 135.9, "PBE0-D3(BJ)": 129.1, "r²SCAN-D4": 117.7, "ωB97M(2)": 140.4, "CCSD(T)": 139.7}, "agreement": "The 5 values agree on its sign. They span 23 kJ/mol, or 17% of ωB97M-V's.", "its_parts_kJ_per_mol": {"ωB97M-V electronic energy": 149.8, "spin–orbit shift": 0.0, "PBE0-D3(BJ) zero-point energy": -12.0, "heating to 298 K": -1.9}, "PBE0-D3(BJ)_entropy_at_298_K_J_per_mol_K": -18, "ωB97M-V_Gibbs_energy_at_1_bar_kJ_per_mol": {"298 K": 141, "500 K": 144, "700 K": 146}, "D3(BJ)_dispersion's_part_of_PBE0's_value_kJ_per_mol": -1.5}, "saddle_in_PBE0-D3(BJ)": {"imaginary_wavenumber_cm⁻¹": 661, "breaking": [{"bond": "C–H", "length_Å": 1.736, "order": 0.28}, {"bond": "Al–C", "length_Å": 2.065, "order": 0.45}], "forming": [{"bond": "Al–H", "length_Å": 1.654, "order": 0.5}], "moving_hydrogen's_intrinsic_charge_e": -0.17, "centre's_intrinsic_charge_e": 0.95, "atoms_Å": "Al 0.000 0.000 0.000; C 0.898 2.516 1.787; C 0.831 1.027 1.839; C -0.391 0.345 1.998; H 1.827 2.873 1.345; H 0.054 2.931 1.237; H 0.837 2.877 2.818; H 1.420 0.820 0.220; H 1.738 0.519 2.151; H -0.388 -0.614 2.500; H -1.297 0.937 2.056; Cl 0.368 -2.031 -0.395; Cl -1.283 1.143 -1.218"}}, "rates": {"method": "Transition-state theory for this one path, with no tunnelling or recrossing. It's capped where the step or its reverse would outrun the collisions of hard spheres 5 Å across. It's the forward rate alone, in the high-pressure limit, so a small molecule at a reactor's pressure can be far slower, and a surface far faster. The rates aren't checked against measurements, and an error of 10 kJ/mol changes one 8-fold at 300 °C. The methods share their entropies, whose error can be tenfold too, and isn't in the spread.", "200 °C": {"log10_of_the_rate_per_s": {"ωB97M-V": -2.9, "PBE0-D3(BJ)": -2.1, "r²SCAN-D4": -0.8, "ωB97M(2)": -3.3, "CCSD(T)": -3.3}, "spread_across_methods_in_powers_of_ten": 2.5, "in_ωB97M-V": {"set_by": "the saddle", "ΔH_kJ_per_mol": 136, "log10_of_the_prefactor_of_exp(−ΔH/RT)_per_s": 12.1}}, "300 °C": {"log10_of_the_rate_per_s": {"ωB97M-V": -0.1, "PBE0-D3(BJ)": 0.5, "r²SCAN-D4": 1.5, "ωB97M(2)": -0.5, "CCSD(T)": -0.5}, "spread_across_methods_in_powers_of_ten": 2.1, "in_ωB97M-V": {"set_by": "the saddle", "ΔH_kJ_per_mol": 136, "log10_of_the_prefactor_of_exp(−ΔH/RT)_per_s": 12.2}}, "400 °C": {"log10_of_the_rate_per_s": {"ωB97M-V": 1.8, "PBE0-D3(BJ)": 2.4, "r²SCAN-D4": 3.2, "ωB97M(2)": 1.5, "CCSD(T)": 1.5}, "spread_across_methods_in_powers_of_ten": 1.8, "in_ωB97M-V": {"set_by": "the saddle", "ΔH_kJ_per_mol": 135, "log10_of_the_prefactor_of_exp(−ΔH/RT)_per_s": 12.3}}}, "species": [{"species": "Al(nPr)Cl2", "name": "dichloro(propyl)aluminium", "formula": "C3H7AlCl2", "spin": "singlet", "starts_relaxed": {"by the learned potential": 32, "by DFT, until clearly higher": 3}, "in_PBE0-D3(BJ)": {"bonds_to_the_centre": [{"ligand": "nPr", "count": 1, "distances_Å": {"Al–C": 1.94}, "bond_order": 0.82, "relaxed_force_constant_N_per_m": 234, "ligand's_intrinsic_charge_e": -0.31}, {"ligand": "Cl", "count": 2, "distances_Å": {"Al–Cl": 2.094}, "bond_order": 0.94, "relaxed_force_constant_N_per_m": 252, "ligand's_intrinsic_charge_e": -0.37}], "angles_degrees": {"C–Al–Cl": [120, 123], "Cl–Al–Cl": [116]}, "centre's_charge_e": {"intrinsic": 1.05, "Bader": 2.33}, "dipole_moment_D": 2.47, "highest_filled_level_eV": -8.25, "orbital_gap_eV": 7.38, "zero_point_energy_kJ_per_mol": 253.5, "entropy_at_298_K_J_per_mol_K": 398, "strongest_harmonic_infrared_bands_[cm⁻¹,km/mol]": [[580, 151], [660, 87], [675, 53], [3038, 46], [3096, 53]], "atoms_Å": "Al 0.000 0.000 0.000; C 1.978 2.112 1.437; C 1.870 0.734 2.066; C 0.482 0.122 1.876; H 2.962 2.558 1.593; H 1.824 2.067 0.351; H 1.231 2.795 1.848; H 2.628 0.077 1.630; H 2.104 0.803 3.133; H 0.431 -0.878 2.319; H -0.278 0.721 2.387; Cl 1.393 -0.675 -1.411; Cl -1.895 0.502 -0.729"}}, {"species": "AlHCl2", "name": "dichlorohydridoaluminium", "formula": "HAlCl2", "spin": "singlet", "starts_relaxed": {"by the learned potential": 16, "by DFT, until clearly higher": 3}, "in_PBE0-D3(BJ)": {"bonds_to_the_centre": [{"ligand": "H", "count": 1, "distances_Å": {"Al–H": 1.561}, "bond_order": 0.88, "relaxed_force_constant_N_per_m": 231, "ligand's_intrinsic_charge_e": -0.23}, {"ligand": "Cl", "count": 2, "distances_Å": {"Al–Cl": 2.081}, "bond_order": 0.97, "relaxed_force_constant_N_per_m": 269, "ligand's_intrinsic_charge_e": -0.36}], "angles_degrees": {"Cl–Al–Cl": [118], "Cl–Al–H": [121]}, "centre's_charge_e": {"intrinsic": 0.96, "Bader": 2.33}, "dipole_moment_D": 1.05, "highest_filled_level_eV": -9.34, "orbital_gap_eV": 7.85, "zero_point_energy_kJ_per_mol": 25.9, "entropy_at_298_K_J_per_mol_K": 289, "strongest_harmonic_infrared_bands_[cm⁻¹,km/mol]": [[450, 102], [481, 42], [583, 36], [655, 290], [2009, 100]], "atoms_Å": "Al 0.000 0.000 0.000; H 0.319 0.929 -1.214; Cl 1.432 -0.376 1.463; Cl -1.868 -0.896 0.199"}}, {"species": "propene", "name": "propene", "formula": "C3H6", "smiles": "C=CC", "spin": "singlet"}], "run_times": ["search over shapes, conformers and spins, with the learned potential OrbMol-v2, 3 runs (4 to 13 atoms): 18 to 93 s each on 4 vCPUs (AMD EPYC).", "PBE0-D3(BJ) relaxations and vibrations, in the DFT code, 3 runs (4 to 13 atoms): 12 to 202 s each on 4 vCPUs (AMD EPYC).", "single points in four functionals, with PBE0's charges and bond orders, in the DFT code, 4 runs (4 to 13 atoms): 25 to 138 s each on 4 vCPUs (AMD EPYC).", "CCSD(T) in a triple-zeta basis, and MP2 in a quadruple-zeta one, in the DFT code, 2 runs (13 atoms): 52 to 69 s each on 16 vCPUs (AMD EPYC).", "CCSD(T) in a triple-zeta basis, and MP2 in a quadruple-zeta one, in the DFT code (4 atoms): 13 s on 4 vCPUs (AMD EPYC).", "CCSD(T) in a triple-zeta basis, and MP2 in a quadruple-zeta one, in the DFT code (9 atoms): 7 s on 8 vCPUs (AMD EPYC).", "search for the saddle point, with the learned potential OrbMol-v2 (13 atoms): 228 s on 4 vCPUs (Intel Xeon).", "PBE0-D3(BJ) saddle search and vibrations, in the DFT code (13 atoms): 165 s on 4 vCPUs (AMD EPYC)."]}